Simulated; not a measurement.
{"formula": "Ca3Ta3VN8", "space_group": "R-3m", "property": "orbital make-up of the electronic states", "method": {"name": "r²SCAN, with Löwdin's projections of the states", "program": "our DFT code", "known_error": "In our tests on 61 crystals, our DFT code and VASP agreed within 0.05 eV on a centre and 1 point on a share nine times in ten, but another choice of orbitals often changes a share by 10 to 60% of itself, and typically moves a centre by 0.1 eV, or by 0.3 for an early metal's d and 0.7 for a metal's p."}, "notes": ["Our DFT code projects the states on free atoms' orbitals, made orthogonal by Löwdin's method, and our own script averages over energy, so counts and shares are approximate.", "A shell's centre is the mean energy of the middle 80% of its filled states, over all its element's atoms, and its marks are the means around their 10% and 90% points. Its count includes its share of the bonds, so a formally empty shell has one too.", "What a shell has below the lowest energy that is counted, as in the 2s bands of N, O and F, is left out, so its count can be short.", "Energies are from the Fermi level, and states are counted down to −12 eV. A shell may have gaps between its marks, so its centre is a mean and needn't be a level. Weight in a distant band can pull a mark far out, and the centre too.", "Densities of states are of both spins, and are converged to about 5%, except beside narrow peaks and in dips. Those at the Fermi level are averaged over about 0.1 eV, so beside a steep edge they take in its tail.", "The rest of the states lies in shells that aren't named, such as most elements' outer s, or in no orbital, as between the atoms. Most metals' empty p shells aren't projected on, so their neighbours' counts and shares take in part of that weight.", "The empty d shell of Ca is projected on for the shares, and not for the counts.", "The d shell of Ca is wide enough to take in part of the neighbours' states, so its weight at the Fermi level can be too high.", "These states are calculated without spin–orbit coupling, which would split Ta 5d.", "The remaining notes are on the crystal's structure and ground state.", "r²SCAN can give a metal moments that are too large, or that the real one lacks, and can choose the wrong order."], "caution": "The crystal's structure or ground state is in some doubt; see the notes after the results.", "structure": {"cell": {"a": 6.206, "c": 16.7}, "sites": [["Ca", "9d", 0.5, 0, 0.5], ["Ta", "9e", 0.5, 0, 0], ["V", "3a", 0, 0, 0], ["N", "6c", 0, 0, 0.2622], ["N", "18h", 0.166, 0.834, 0.0656]], "relaxed_in": "r²SCAN", "starting_structure": "a calculated one from the Alexandria database"}, "values": {"filled_shells": {"Ta 5d": {"electrons_per_atom": 2.7, "centre_eV": -5.0, "lower_mark_eV": -6.5, "upper_mark_eV": -2.4}, "V 3d": {"electrons_per_atom": 3.3, "centre_eV": -3.13, "lower_mark_eV": -5.6, "upper_mark_eV": -0.2}, "N 2p": {"electrons_per_atom": 4.3, "centre_eV": -4.09, "lower_mark_eV": -6.1, "upper_mark_eV": -2.1}}, "states_at_the_fermi_level_per_eV_per_atom": 0.29, "mean_states_per_eV_per_atom_in_ranges_from_the_fermi_level": {"−1.5 to 0 eV": 0.095, "−0.3 to 0 eV": 0.2, "0 to 0.3 eV": 0.32, "0 to 1.5 eV": 0.33}, "shares_at_the_fermi_level_percent": {"V 3d": 44, "Ta 5d": 24, "N 2p": 17, "Ca 3d": 11, "the rest": 4}, "states_at_the_fermi_level_per_eV_per_atom_of_its_element": {"Ca 3d": 0.16, "Ta 5d": 0.35, "V 3d": 1.91, "N 2p": 0.096}}, "ground_state": {"method": "r²SCAN", "program": "our DFT code", "energy_above_hull_meV_per_atom": 81, "magnetic_order": "ferromagnetic", "kind_of_order_is_decided_in_this_method": false}, "notes_on_the_results": {"notes": ["Within 1.5 eV of the Fermi level the density of states, per eV and atom and averaged over about 0.1 eV, is highest (0.38) at +1.10 eV. Within 1.5 eV of the Fermi level it is lowest (0.010) at −1.15 eV.", "The remaining notes are on the crystal's structure and ground state.", "The magnetic order is undecided, since the lowest states are too close to rank with confidence.", "A distortion to a lower symmetry shifts atoms by up to 0.02 Å, which is averaged out in the structure that is given.", "Without a U, r²SCAN may turn an insulating nitride with moments into a metal: in our tests HSE06 opened a gap of over 0.3 eV in 12 of 40 such metals."]}, "run_times": {"this_property": ["Our DFT code, r²SCAN single point with density of states, 2 runs (15 atoms, 448 k-points, 2,700-point k-mesh for the density of states, spin-polarised): 2.4 min each on 16 vCPUs (AMD EPYC).", "Of these, the runs added for the analysis of the shells (methods run: r²SCAN) used 38 vCPU-minutes.", "Of these, the runs added for the analysis of the Fermi level (methods run: r²SCAN) used 38 vCPU-minutes.", "A calculation may also rest on runs that weren't added for it."]}}